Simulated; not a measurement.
{"formula": "SnP2O6", "space_group": "C2/c", "property": "relaxed structure and formation energy", "method": {"name": "r²SCAN", "program": "dft", "known_error": "On oxides and halides in our tests, it missed measured formation enthalpies by 0.07 eV per atom and volumes by 1% on average. Its competing phases and elements may have used any of our builds. Put on one zero, their energies agreed within 0.13 meV per atom in nine of ten, but about one magnetic run in fifty ended in another state."}, "notes": ["The values with spin–orbit coupling rest on a further run, with no atom moved. All the others leave it out.", "The hull is built from a list of measured and predicted phases of these elements, in the same method. Most of those were relaxed by a learned potential and then loosely by DFT, which in a few left the potential's cell as it was.", "A label such as Sn1 counts that element's sites, in the structure's order.", "The formation energy is relative to grey Sn, black P (measured enthalpies usually start from red P or else from white P, which lies higher) and O₂ molecules.", "The relaxed crystal is itself among the listed phases, one from the Materials Project.", "The gap in r²SCAN is typically 20 to 30% too narrow, by our tests."], "structure": {"cell": {"a": 13.463, "b": 9.289, "c": 11.198, "beta": 122.3}, "sites": [["Sn", "4c", 0.25, 0.25, 0], ["Sn", "4e", 0, 0.0047, 0.25], ["P", "8f", 0.0134, 0.2974, 0.0475], ["P", "8f", 0.1871, 0.4718, 0.6718], ["O", "8f", 0.0101, 0.1734, 0.3858], ["O", "8f", 0.0487, 0.2672, 0.9448], ["O", "8f", 0.1074, 0.3991, 0.1729], ["O", "8f", 0.1017, 0.3954, 0.5222], ["O", "8f", 0.2196, 0.3765, 0.7929], ["O", "8f", 0.2164, 0.0342, 0.8421]], "relaxed_in": "r²SCAN", "before_relaxation": {"source": "a calculated one from the Alexandria database", "space_group": "C2/c", "cell": {"a": 13.484, "b": 9.39, "c": 11.299, "beta": 121.39}, "sites": [["Sn", "4c", 0.25, 0.25, 0], ["Sn", "4e", 0, 0.0041, 0.25], ["P", "8f", 0.0072, 0.2932, 0.0408], ["P", "8f", 0.1849, 0.479, 0.675], ["O", "8f", 0.0221, 0.1723, 0.395], ["O", "8f", 0.047, 0.2582, 0.9422], ["O", "8f", 0.1005, 0.3926, 0.1669], ["O", "8f", 0.1055, 0.3943, 0.5306], ["O", "8f", 0.2155, 0.3911, 0.799], ["O", "8f", 0.2176, 0.0413, 0.8388]]}}, "values": {"formation_energy_eV_per_atom": -2.067, "energy_above_hull_meV_per_atom": 69, "cohesive_energy_eV_per_atom": 5.08, "band_gap_eV": 3.53, "gap_is_direct": false, "least_direct_gap_eV": 3.64, "density_g_per_cm3": 3.1, "volume_Å3_per_atom": 16.44, "magnetic_order": "none", "formation_energy_with_spin_orbit_eV_per_atom": -2.063, "band_gap_with_spin_orbit_eV": 3.5, "least_direct_gap_with_spin_orbit_eV": 3.59, "dimensions_of_bonding": 3, "is_polar": false, "nearest_neighbours_Å": {"P–O": 1.48, "Sn–O": 2.14}, "neighbours": {"Sn1": "6 O (2 at 2.43, 2 at 2.44 and 2 at 2.55 Å) [SnO₆ octahedron, angles 81 to 99°]", "Sn2": "4 O (2 at 2.14 and 2 at 2.54 Å, the nearest two 86° apart) [SnO₄, with angles of 86, 91, 101 and 164°]", "P1 and P2": "4 O at 1.48 to 1.61 Å", "O1": "1 P at 1.50 Å and 1 Sn at 2.14 Å (P–O–Sn 166°)", "O2 and O5": "1 P at 1.48 to 1.49 Å and 1 Sn at 2.43 to 2.44 Å (P–O–Sn 126 to 169°)", "O3 and O4": "2 P at 1.59 to 1.61 Å (130 to 137° apart)", "O6": "1 P at 1.50 Å and 2 Sn at 2.54 and 2.55 Å"}, "shortest_distances_of_other_pairs_Å": {"Sn–Sn": 3.83}, "lowest_mixture_of_other_formulas": [{"formula": "SnP2O7", "space_group": "P-1", "share_of_atoms": 0.794, "formation_energy_eV_per_atom": -2.238, "structure_is_from": "the Materials Project"}, {"formula": "Sn2P2O7", "space_group": "P-1", "share_of_atoms": 0.175, "formation_energy_eV_per_atom": -2.061, "structure_is_from": "the Materials Project"}, {"formula": "P", "share_of_atoms": 0.032}], "energy_above_that_mixture_meV_per_atom": 69}, "measured": ["Measured on Sn(PO3)2 (amorphous): density 3.38 g/cm³ (296 K)."], "notes_on_the_results": {"notes": ["DFT reaches this structure both by itself and after a learned potential has taken the relaxation's first steps. No distortion of lower symmetry was looked for, except any that an order of spins or orbitals brings, so the crystal may be unstable against one.", "Its formula gives only the ratio of its atoms. Judged by their distances, some form P4O12 groups.", "Through its 6 O, Sn1 shares corners with 2 Sn (Sn–O–Sn 98°) and 6 P. Through its 4 O, Sn2 shares corners with 2 Sn (Sn–O–Sn 98°) and 4 P. Through its 4 O, P1 shares corners with 2 Sn and 2 P (P–O–P 130 to 137°). Through its 4 O, P2 shares corners with 3 Sn and 2 P (P–O–P 130 to 137°).", "Another structure of this formula, one from the Materials Project in space group Pbca, lies 55 meV per atom below the crystal. That structure has a formation energy of −2.121 eV per atom and 15.9 Å³ per atom, and is listed with 72 atoms in its primitive cell. On its own mesh of k-points, that structure's gap is 4.3 eV in r²SCAN.", "No moments survive from a start with parallel spins.", "The band gap is indirect, from the zone-boundary point k = (1, 0, 0) to the zone-boundary point k = (0.5, 0.5, −0.5). The least direct gap lies at the zone-boundary point k = (1, 0, 0). Here k is in the reciprocal axes of the conventional cell."]}, "run_times": {"relaxation_and_ground_state": ["The learned potential PET-MAD, first guess at the structure, which DFT may not use (36 atoms): 23 s on 4 vCPUs (AMD EPYC).", "r²SCAN single point, 3 runs (36 atoms): from 17 s (18 k-points, spin-polarised) to 23 s (64 k-points) on 16 vCPUs (Intel Xeon), summing to 59 s.", "r²SCAN single point (36 atoms, 16 k-points): 21 s on 4 vCPUs (Intel Xeon).", "r²SCAN relaxation, 2 runs (36 atoms): 21 s (18 k-points, 7 steps) and 25 s (15 k-points, 9 steps) on 16 vCPUs (Intel Xeon).", "r²SCAN single point with band energies, 3 runs (36 atoms, 18 k-points): from 18 s (bands at 15 k-points) to 38 s (bands at 47 k-points) on 16 vCPUs (Intel Xeon), summing to 88 s.", "r²SCAN+SOC single point with band energies (36 atoms, 16 k-points, bands at 9 k-points): 34 s on 16 vCPUs (Intel Xeon).", "Together these used 63 vCPU-minutes."]}}